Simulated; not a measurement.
{"formula": "Sc4MgPt5", "space_group": "P4/mmm", "property": "optical response and colour of a metal", "method": {"name": "r²SCAN", "program": "dft", "known_error": "In our tests on 21 metals, its reflectance near 633 nm missed the measured one by 4 percentage points in the median, but by 19 to 28 in copper, TiN and AuAl₂, and in an earlier test by 38 in VN."}, "notes": ["The spectrum is that of independent particles, without local fields or spin–orbit coupling. The free electrons' damping isn't calculated, but taken as 0.1 eV. The transitions between bands are smeared by 0.1 eV, and their lifetimes, which would smooth peaks and dips, are left out.", "A reflectance is a flat surface's at normal incidence, and the colour is that of its mirror reflection in daylight. They and ε are means over polarisations. The film is free-standing and has that mean ε, and the sunlight is AM1.5G. The sphere is far smaller than the wavelength, and a value for a range is a mean over photon energy. The dip is the lowest clear local minimum from 390 to 750 nm, and its place is only rough.", "The lowest plasmon is taken as the first energy at which ε₁ rises through zero with an ε₂ under 2, or under 5 if that zero is sharp. The strongest peak of energy loss can lie far higher. Over 8 eV ε₁ often grazes zero, so the plasmon can be many eV wide, and another zero could have counted. Its energy hasn't been tested against measurement."], "structure": {"cell": {"a": 3.271, "c": 16.17}, "sites": [["Sc", "2g", 0, 0, 0.1926], ["Sc", "2g", 0, 0, 0.3973], ["Mg", "1a", 0, 0, 0], ["Pt", "1d", 0.5, 0.5, 0.5], ["Pt", "2h", 0.5, 0.5, 0.0961], ["Pt", "2h", 0.5, 0.5, 0.2952]], "relaxed_in": "r²SCAN", "starting_structure": "a calculated one from the Alexandria database"}, "values": {"unscreened_plasma_energy_of_free_electrons_eV": 6.53, "least_unscreened_plasma_energy_over_polarisations_eV": 5.93, "polarisation_of_plasmon_and_onset": "across c", "lowest_plasmon_eV": 11.75, "interband_onset_eV": null, "reflectance_percent": {"450 nm": 34, "550 nm": 60, "633 nm": 69, "650 nm": 69}, "permittivity_at_633_nm": {"ε1": -9.6, "ε2": 9.2}, "dip_in_reflectance": {"wavelength_nm": 400, "reflectance_percent": 20}, "interband_ε2": {"0.5 eV": 73, "0.75 eV": 21, "1 eV": 15, "1.25 eV": 11, "1.5 eV": 10, "2 eV": 8.1, "3 eV": 3.8, "5 eV": 16}, "plasmonic_quality_−ε1/ε2_at_633_nm": 1.0, "colour_CIELAB": {"L*": 82, "a*": -2, "b*": 27, "C*": 27}, "sunlight_absorbed_by_an_opaque_piece_percent": 32, "daylight_through_a_10_nm_film_percent": 47, "width_of_hyperbolic_range_eV": 0.0, "absorption_of_a_small_sphere_in_water_um2_per_um3": {"400 to 700 nm": 33, "700 to 1350 nm": 5.0}, "mean_interband_ε2_from_800_to_2500_nm": 20}, "ground_state": {"method": "r²SCAN", "program": "dft", "energy_above_hull_meV_per_atom": 10, "magnetic_order": "none"}, "notes_on_the_results": {"notes": ["The free electrons' plasma energy is 6.53 eV (6.8 across c and 5.9 along c). The plasmon is given for light polarised across c, where the crystal conducts best. That polarisation's ε₁ first rises through zero at 2.88 eV, but with an ε₂ of 4.4 that is too damped to count as a plasmon. With such a loss a zero counts only if its width is under a fifth of its energy, and this one's width is 0.83 eV. The lowest zero that is sharp, or has little loss, is the plasmon at 11.75 eV.", "Up to 8 eV, the mean ε₂ of the transitions between bands has a local peak of 17 at 4.9 eV. For light polarised across c, the ε₂ of the transitions between bands is already over 1 at 0.3 eV, the lowest energy that is looked at, so no onset is given. A clear window, in which it stays under 1 just above the plasmon, is looked for only where the plasmon lies under 5 eV.", "At 633 nm, depending on the polarisation, it reflects 66% across c and 74% along c, a contrast of 9 points by the unrounded values.", "Between 0.5 and 5 eV, a small sphere of it in water absorbs with its most prominent peak at 2.57 eV, where its cross-section for each volume is 51 μm² per μm³ and ε is −1.9 + 3.6i for the polarisation that absorbs most. The sphere's plasmon needs ε₁ near −3.5 and a small ε₂.", "From 4.90 eV to 5.06 eV, ε₁ is negative for one polarisation and positive for another, and that is the widest of several such stretches. But to count as hyperbolic it has to be larger in size than ε₂ in both, and no such range is 0.05 eV wide. Within that stretch it comes nearest at 4.98 eV, where ε is −1.7 + 16i across c and 2.0 + 17i along c."]}, "run_times": {"this_property": ["r²SCAN single point with independent-particle optics (10 atoms, 507 k-points, 172 bands, k·p interpolation between the k-points): 2.4 min on 4 vCPUs (AMD EPYC)."]}}